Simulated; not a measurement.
{"material": "amorphous Ta₀.₈Nb₀.₂O₁.₅₂N₀.₆₅ on monolayer MoS₂", "family": "amorphous insulators on monolayer channels", "design": {"channel": "MoS2", "host": "Ta", "guest": "Nb", "share": 0.2, "nitrogen": 0.3}, "what": "one periodic stack of amorphous Ta₀.₈Nb₀.₂O₁.₅₂N₀.₆₅ and monolayer MoS₂, with two interfaces", "formula": "Mo12Nb7Ta28H8N23O57S24", "method": "A stack is periodic, with one perfect trigonal prismatic sheet of 12 formula units between the two faces of a film of the insulator. The film was melted and quenched alone by the learned potential PET-MAD, with every mass set to 25 u, and four hydrogens on each face, which extra anions balance (two H₂O in an oxide). Restraints kept it within 21 Å, the anions apart, and each hydrogen on an anion near its face. That potential, with D3's dispersion, laid the sheet on the film and set the stack's height. Then r²SCAN+rVV10 relaxed its atoms for up to about eight steps at Γ, and r²SCAN at one other k-point lined up the sheet and the film's middle by the potentials at their atoms. The insulator's edges are medians over 6 cells of the glass alone, which PET-MAD quenched and r²SCAN relaxed. They are from PBE0 with 1/ε∞ of exact exchange, in one snapshot of PET-MAD's zero-point and 300 K vibrations. The sheet is cut from the 2H crystal, as r²SCAN+rVV10 relaxes that. Its edges are the free sheet's in HSE06, each moved as spin–orbit coupling moves r²SCAN's. The code is our DFT code, but for the crystal, the spin–orbit shifts and the glass's ε∞, which are VASP's.", "check_against_measurements": {"summary": "This method failed its check, against 20 barriers for holes by photoemission on MoS₂ and WS₂ of one or more layers. A change of insulator was 1.31 eV off (root mean square), where 0.5 was allowed and predicting no change gives 1.28. The values were 1.0 eV off, and the worst, one each of TiO₂ and ZnO, 2.5 eV. Three changes of channel on silica were 0.95 eV off, against 0.57. Six conduction edges by internal photoemission were from 0.4 eV too low to 1.4 eV too high. These figures are from before hydrogen was tethered to the anions in the melt. The channel's gap, which the barrier for electrons subtracts, is unchecked, as are the density, the permittivity and the bonds.", "properties": {}}, "caveats": ["The barriers rest on the dipoles of the film's faces, which the potential and the assumed amount of hydrogen set, and the standard errors leave that out. The potential feels no long-range field, and nothing keeps a film unpolarised. So a stack's barriers are for the film's middle, between faces whose own can differ by 2 eV. An insulator that is grown on a sheet may meet it quite differently, and its screening of the sheet's gap isn't included.", "A stack has a gap if r²SCAN gives it over 0.3 eV at its one k-point. The others are averaged in, and the mean is unsound if they are the majority.", "By our own rule, a cell is partly crystallised if its cations' strongest Bragg peak is over half a perfect crystal's. Glassy ones have 0.15 to 0.4 of it, and some lie between.", "The hybrid's gaps of these glasses can miss those of real films by about 2 eV either way. Silica's is 9.9 eV against a measured 8.9 (Afanas'ev and Stesmans, 2000).", "The quick quench leaves defects in some films, such as molecules of water, or silicon with under four anions."], "this_stack": {"electron_barrier_ev": 0.274, "hole_barrier_ev": 1.283, "r2scan_gap_at_one_k_point_ev": 1.971}, "mean_of_all_stacks": {"electron_barrier_ev": 0.465, "hole_barrier_ev": 1.091, "percent_with_a_gap": 100.0}, "partly_crystallised": false, "strongest_bragg_peak_of_the_cations": 0.254, "closest_pair_across_without_hydrogen": {"atoms": "S–O", "angstrom": 3.08}, "hydrogens_on_no_anion": 0, "oxygens_with_two_or_more_hydrogens": 0, "quench_ps": 14.4, "structure_from_learned_potential": {"lattice_angstrom": [[11.0, 0.0, 0.0], [-5.5, 9.526, 0.0], [0.0, 0.0, 26.381]], "sites_fractional": [["Mo", 0.1728, 0.6683, 0.0635], ["S", 0.8389, 0.3337, 0.0056], ["S", 0.8416, 0.3354, 0.1234], ["Mo", 0.3398, 0.0002, 0.0649], ["S", 0.0055, 0.6667, 0.0048], ["S", 0.0067, 0.6675, 0.1231], ["Mo", 0.173, 0.1668, 0.0638], ["S", 0.8397, 0.8331, 0.0048], ["S", 0.8397, 0.8335, 0.1229], ["Mo", 0.3403, 0.5004, 0.0632], ["S", 0.0062, 0.1669, 0.0048], ["S", 0.0054, 0.1658, 0.1221], ["Mo", 0.5062, 0.8342, 0.0641], ["S", 0.1728, 0.501, 0.0045], ["S", 0.1747, 0.5035, 0.1214], ["Mo", 0.5071, 0.3341, 0.0646], ["S", 0.1739, 0.0008, 0.0055], ["S", 0.1724, 0.0009, 0.1233], ["Mo", 0.6737, 0.6664, 0.0639], ["S", 0.3407, 0.333, 0.0049], ["S", 0.3387, 0.3332, 0.1224], ["Mo", 0.8387, 0.9994, 0.0638], ["S", 0.5074, 0.6682, 0.0049], ["S", 0.5072, 0.6676, 0.1222], ["Mo", 0.6744, 0.1674, 0.0653], ["S", 0.3401, 0.8349, 0.0051], ["S", 0.3392, 0.833, 0.1232], ["Mo", 0.8396, 0.5005, 0.0643], ["S", 0.5082, 0.167, 0.0069], ["S", 0.507, 0.1677, 0.1241], ["Mo", 0.0063, 0.8333, 0.064], ["S", 0.673, 0.4995, 0.0053], ["S", 0.6733, 0.501, 0.1234], ["Mo", 0.0062, 0.334, 0.0637], ["S", 0.6724, 0.0011, 0.0054], ["S", 0.6728, 0.9996, 0.1235], ["Ta", 0.4979, 0.9744, 0.7496], ["Ta", 0.9687, 0.6429, 0.4656], ["O", 0.9007, 0.0427, 0.3075], ["N", 0.5904, 0.2987, 0.3897], ["O", 0.8158, 0.6941, 0.2593], ["O", 0.2702, 0.6161, 0.2723], ["O", 0.9396, 0.2465, 0.5997], ["N", 0.4311, 0.5089, 0.7878], ["O", 0.5915, 0.0362, 0.3607], ["Ta", 0.8963, 0.3891, 0.6205], ["O", 0.4067, 0.9838, 0.8116], ["N", 0.6418, 0.1552, 0.7423], ["N", 0.1886, 0.1823, 0.7148], ["Ta", 0.4147, 0.5746, 0.5273], ["O", 0.569, 0.7507, 0.4989], ["Ta", 0.9171, 0.3219, 0.2655], ["O", 0.4838, 0.9516, 0.467], ["O", 0.5104, 0.4724, 0.509], ["O", 0.3863, 0.3287, 0.4113], ["O", 0.9892, 0.4955, 0.4213], ["Ta", 0.0747, 0.2433, 0.5542], ["O", 0.1394, 0.7751, 0.2623], ["Ta", 0.1635, 0.5221, 0.7239], ["O", 0.855, 0.5466, 0.3479], ["O", 0.7291, 0.8756, 0.2361], ["O", 0.1617, 0.7706, 0.3549], ["O", 0.5039, 0.3133, 0.5912], ["O", 0.6279, 0.8656, 0.5968], ["N", 0.4724, 0.2961, 0.7712], ["O", 0.6439, 0.765, 0.341], ["Ta", 0.7625, 0.8371, 0.629], ["O", 0.8947, 0.699, 0.5202], ["O", 0.0654, 0.8853, 0.6745], ["O", 0.2282, 0.1886, 0.8309], ["Nb", 0.4239, 0.7403, 0.6405], ["O", 0.1575, 0.1816, 0.605], ["O", 0.6136, 0.479, 0.8715], ["O", 0.1595, 0.388, 0.7682], ["O", 0.7503, 0.2097, 0.4351], ["N", 0.1622, 0.1141, 0.3636], ["O", 0.3661, 0.5007, 0.3388], ["O", 0.5241, 0.2271, 0.484], ["O", 0.0615, 0.2956, 0.4198], ["N", 0.4455, 0.5682, 0.6011], ["N", 0.7432, 0.1809, 0.2375], ["O", 0.1987, 0.9341, 0.8923], ["Nb", 0.9539, 0.6757, 0.2934], ["N", 0.7566, 0.4591, 0.7709], ["O", 0.6278, 0.7327, 0.6818], ["O", 0.8758, 0.0377, 0.4062], ["O", 0.316, 0.2794, 0.2874], ["O", 0.2497, 0.7394, 0.6386], ["O", 0.9658, 0.306, 0.5049], ["N", 0.1116, 0.6238, 0.5015], ["Ta", 0.4606, 0.6426, 0.3823], ["Ta", 0.615, 0.1272, 0.2932], ["O", 0.9346, 0.4972, 0.2587], ["Ta", 0.5438, 0.8963, 0.5259], ["O", 0.6966, 0.6844, 0.7777], ["Ta", 0.0193, 0.9021, 0.5232], ["Ta", 0.2951, 0.7823, 0.3006], ["Ta", 0.5619, 0.4935, 0.622], ["O", 0.7448, 0.3592, 0.6606], ["O", 0.5429, 0.8379, 0.7789], ["O", 0.3952, 0.7611, 0.3581], ["O", 0.5121, 0.8984, 0.6812], ["Ta", 0.3839, 0.2193, 0.3546], ["O", 0.4048, 0.4932, 0.2243], ["Ta", 0.1245, 0.9145, 0.38], ["O", 0.4528, 0.94, 0.2736], ["N", 0.2177, 0.4212, 0.5271], ["Ta", 0.2565, 0.433, 0.2706], ["Ta", 0.1764, 0.7267, 0.5679], ["Ta", 0.6058, 0.4933, 0.8054], ["O", 0.766, 0.3348, 0.5589], ["Nb", 0.6293, 0.3174, 0.7274], ["Ta", 0.7974, 0.8422, 0.2986], ["O", 0.0825, 0.3313, 0.3179], ["N", 0.1175, 0.6589, 0.7464], ["N", 0.1695, 0.8948, 0.5534], ["O", 0.5489, 0.4426, 0.6875], ["O", 0.7388, 0.0293, 0.5115], ["N", 0.0202, 0.0907, 0.5049], ["O", 0.0279, 0.4207, 0.6744], ["O", 0.916, 0.9062, 0.5822], ["Ta", 0.567, 0.4305, 0.4449], ["Ta", 0.1506, 0.8402, 0.7293], ["O", 0.3362, 0.9634, 0.7145], ["Ta", 0.2901, 0.305, 0.7744], ["O", 0.5254, 0.0438, 0.568], ["N", 0.9626, 0.8377, 0.3344], ["O", 0.5956, 0.5935, 0.4145], ["Nb", 0.14, 0.4722, 0.463], ["Nb", 0.0241, 0.1661, 0.36], ["O", 0.7696, 0.4952, 0.4516], ["O", 0.7404, 0.6513, 0.6123], ["Ta", 0.5767, 0.2247, 0.5508], ["N", 0.4478, 0.1903, 0.8887], ["O", 0.8821, 0.9927, 0.6725], ["Ta", 0.2768, 0.0353, 0.8394], ["N", 0.0487, 0.8432, 0.4466], ["N", 0.3307, 0.5776, 0.4444], ["N", 0.3493, 0.0438, 0.3842], ["O", 0.1311, 0.921, 0.7875], ["N", 0.092, 0.3425, 0.2266], ["Nb", 0.0815, 0.068, 0.665], ["O", 0.0028, 0.5729, 0.5972], ["N", 0.8099, 0.2734, 0.3309], ["Ta", 0.5356, 0.6808, 0.7489], ["Ta", 0.8014, 0.3788, 0.3863], ["O", 0.5077, 0.2154, 0.2961], ["Nb", 0.8818, 0.136, 0.4657], ["Ta", 0.5355, 0.0962, 0.4169], ["N", 0.355, 0.6129, 0.7002], ["N", 0.3662, 0.7378, 0.5569], ["H", 0.4585, 0.5646, 0.1994], ["H", 0.3775, 0.2827, 0.2605], ["H", 0.7387, 0.9656, 0.2274], ["H", 0.0996, 0.3538, 0.1884], ["H", 0.8632, 0.514, 0.7732], ["H", 0.4007, 0.1909, 0.9218], ["H", 0.5138, 0.1541, 0.8979], ["H", 0.5106, 0.2953, 0.8793]]}, "structure_after_r2scan": {"lattice_angstrom": [[11.0, 0.0, 0.0], [-5.5, 9.526, 0.0], [0.0, 0.0, 26.381]], "sites_fractional": [["Mo", 0.2192, 0.6784, 0.0627], ["S", 0.8855, 0.3439, 0.0042], ["S", 0.8878, 0.3456, 0.1225], ["Mo", 0.3861, 0.0108, 0.0639], ["S", 0.0522, 0.6779, 0.0037], ["S", 0.0531, 0.6781, 0.1225], ["Mo", 0.2193, 0.177, 0.0629], ["S", 0.8859, 0.8436, 0.0038], ["S", 0.8861, 0.844, 0.1225], ["Mo", 0.3863, 0.5105, 0.0625], ["S", 0.0522, 0.1767, 0.0037], ["S", 0.0522, 0.1759, 0.1217], ["Mo", 0.5521, 0.8442, 0.0635], ["S", 0.2193, 0.5112, 0.0034], ["S", 0.2209, 0.5127, 0.121], ["Mo", 0.5531, 0.3442, 0.0634], ["S", 0.2203, 0.011, 0.0044], ["S", 0.2188, 0.0109, 0.1228], ["Mo", 0.7197, 0.6773, 0.0633], ["S", 0.3865, 0.3433, 0.0035], ["S", 0.3854, 0.3433, 0.1219], ["Mo", 0.8854, 0.0099, 0.063], ["S", 0.5534, 0.6784, 0.0039], ["S", 0.5523, 0.6766, 0.1222], ["Mo", 0.7202, 0.1776, 0.0641], ["S", 0.3865, 0.8454, 0.0041], ["S", 0.385, 0.8434, 0.1228], ["Mo", 0.8864, 0.5113, 0.0633], ["S", 0.5541, 0.1771, 0.0051], ["S", 0.5532, 0.178, 0.1232], ["Mo", 0.0527, 0.8444, 0.0632], ["S", 0.7195, 0.5107, 0.0041], ["S", 0.7196, 0.511, 0.1227], ["Mo", 0.0529, 0.3441, 0.0628], ["S", 0.7186, 0.0109, 0.0044], ["S", 0.7196, 0.0103, 0.1227], ["Ta", 0.4833, 0.9666, 0.7498], ["Ta", 0.9542, 0.64, 0.466], ["O", 0.8896, 0.0445, 0.3055], ["N", 0.5779, 0.2992, 0.3899], ["O", 0.8017, 0.6942, 0.2641], ["O", 0.2596, 0.619, 0.2723], ["O", 0.9247, 0.2436, 0.6001], ["N", 0.4143, 0.499, 0.7848], ["O", 0.5778, 0.0333, 0.3625], ["Ta", 0.8787, 0.3857, 0.6207], ["O", 0.3937, 0.9798, 0.8105], ["N", 0.6304, 0.1487, 0.7426], ["N", 0.1742, 0.17, 0.7132], ["Ta", 0.4009, 0.5725, 0.528], ["O", 0.5499, 0.7478, 0.4982], ["Ta", 0.9061, 0.3257, 0.2661], ["O", 0.4666, 0.951, 0.4681], ["O", 0.4959, 0.4709, 0.5096], ["O", 0.371, 0.3254, 0.4122], ["O", 0.9755, 0.4929, 0.4234], ["Ta", 0.0602, 0.241, 0.5553], ["O", 0.127, 0.7776, 0.2627], ["Ta", 0.1487, 0.514, 0.7237], ["O", 0.8484, 0.5484, 0.3507], ["O", 0.7052, 0.8707, 0.2391], ["O", 0.1402, 0.768, 0.3543], ["O", 0.4933, 0.3149, 0.5939], ["O", 0.6154, 0.8637, 0.5955], ["N", 0.4532, 0.2842, 0.7715], ["O", 0.6265, 0.7661, 0.3428], ["Ta", 0.749, 0.8328, 0.6279], ["O", 0.8846, 0.6996, 0.5213], ["O", 0.0508, 0.8729, 0.6727], ["O", 0.2115, 0.1818, 0.8299], ["Nb", 0.4095, 0.7331, 0.6394], ["O", 0.1418, 0.1746, 0.6043], ["O", 0.5968, 0.4792, 0.87], ["O", 0.1435, 0.3788, 0.7678], ["O", 0.7339, 0.2094, 0.4358], ["N", 0.1502, 0.1155, 0.3631], ["O", 0.3503, 0.5024, 0.3397], ["O", 0.5106, 0.2279, 0.4852], ["O", 0.045, 0.2919, 0.4197], ["N", 0.4336, 0.5655, 0.6011], ["N", 0.7308, 0.1858, 0.2389], ["O", 0.1824, 0.9331, 0.8913], ["Nb", 0.9468, 0.6817, 0.2973], ["N", 0.7399, 0.449, 0.7707], ["O", 0.6066, 0.7196, 0.6783], ["O", 0.8602, 0.0362, 0.4045], ["O", 0.3054, 0.2829, 0.288], ["O", 0.2321, 0.7328, 0.6402], ["O", 0.9513, 0.2997, 0.5049], ["N", 0.0965, 0.6206, 0.5029], ["Ta", 0.4444, 0.6432, 0.384], ["Ta", 0.604, 0.128, 0.2946], ["O", 0.9235, 0.5006, 0.2614], ["Ta", 0.5301, 0.8962, 0.5265], ["O", 0.6791, 0.6786, 0.7757], ["Ta", 0.0109, 0.9004, 0.5236], ["Ta", 0.2828, 0.7833, 0.3011], ["Ta", 0.5522, 0.4944, 0.625], ["O", 0.7233, 0.3513, 0.6594], ["O", 0.5202, 0.8241, 0.7787], ["O", 0.3735, 0.7587, 0.3603], ["O", 0.4992, 0.8881, 0.6815], ["Ta", 0.373, 0.2196, 0.3546], ["O", 0.3905, 0.4972, 0.223], ["Ta", 0.1139, 0.9177, 0.3814], ["O", 0.4404, 0.9409, 0.2752], ["N", 0.2032, 0.4189, 0.5285], ["Ta", 0.2469, 0.4366, 0.2705], ["Ta", 0.1622, 0.7241, 0.5701], ["Ta", 0.5911, 0.4891, 0.8038], ["O", 0.7542, 0.334, 0.5577], ["Nb", 0.6116, 0.3058, 0.7279], ["Ta", 0.7801, 0.8405, 0.3001], ["O", 0.0702, 0.3337, 0.3177], ["N", 0.1199, 0.6602, 0.7483], ["N", 0.1592, 0.8948, 0.5566], ["O", 0.539, 0.4444, 0.691], ["O", 0.7236, 0.024, 0.5096], ["N", 0.008, 0.088, 0.5047], ["O", 0.0074, 0.4178, 0.6755], ["O", 0.9038, 0.9061, 0.582], ["Ta", 0.5505, 0.4277, 0.4451], ["Ta", 0.1434, 0.8354, 0.7275], ["O", 0.3288, 0.9638, 0.7128], ["Ta", 0.2733, 0.2953, 0.7725], ["O", 0.514, 0.0444, 0.5685], ["N", 0.9492, 0.8426, 0.3369], ["O", 0.5791, 0.5901, 0.4144], ["Nb", 0.1236, 0.467, 0.4645], ["Nb", 0.01, 0.1654, 0.3583], ["O", 0.7557, 0.4955, 0.4521], ["O", 0.7316, 0.6485, 0.6126], ["Ta", 0.5637, 0.2259, 0.552], ["N", 0.4445, 0.1838, 0.8865], ["O", 0.8671, 0.9813, 0.6733], ["Ta", 0.2615, 0.0316, 0.8379], ["N", 0.0415, 0.8436, 0.4481], ["N", 0.3144, 0.5722, 0.4452], ["N", 0.3357, 0.044, 0.3845], ["O", 0.1214, 0.9157, 0.7854], ["N", 0.0801, 0.3457, 0.2272], ["Nb", 0.0663, 0.0551, 0.6633], ["O", 0.9858, 0.5702, 0.5981], ["N", 0.7971, 0.2714, 0.332], ["Ta", 0.5175, 0.6722, 0.7465], ["Ta", 0.7889, 0.3768, 0.3878], ["O", 0.4959, 0.2157, 0.2962], ["Nb", 0.8731, 0.1302, 0.4655], ["Ta", 0.5245, 0.0965, 0.4181], ["N", 0.3383, 0.5999, 0.6981], ["N", 0.3515, 0.7356, 0.5577], ["H", 0.4543, 0.5673, 0.1994], ["H", 0.3627, 0.2797, 0.2606], ["H", 0.7233, 0.9589, 0.2244], ["H", 0.0879, 0.359, 0.189], ["H", 0.835, 0.4762, 0.7861], ["H", 0.4137, 0.1643, 0.9234], ["H", 0.5252, 0.1638, 0.8832], ["H", 0.4864, 0.2902, 0.8815]]}, "definitions": "The barrier for holes is the channel's valence edge less the insulator's, and that for electrons is the insulator's conduction edge less the channel's. By our own rule, the glass's valence edge passes over one filled level for every 20 anions, which in oxides usually puts it 0.2 to 0.7 eV under the highest, and with nitrogen can put it further. Its conduction edge passes over up to as many empty levels that are spread over fewer than ten atoms.", "run_times": ["r²SCAN and HSE06 on the channel in our DFT code, 2 runs (3 to 12 atoms): 8 to 30 s each on 16 vCPUs (AMD EPYC, Intel Xeon).", "melt, quench and vibrations of the glass with PET-MAD, 6 runs (95 atoms): 1,629 to 1,989 s each on 4 vCPUs (AMD EPYC).", "r²SCAN relaxation of the glass in our DFT code, 6 runs (95 atoms): 158 to 408 s each on 16 vCPUs (AMD EPYC, Intel Xeon).", "levels of the glass in our DFT code, once with HSE06 and twice with dielectric-dependent PBE0, 6 runs (95 atoms): 181 to 330 s each on 16 vCPUs (AMD EPYC, Intel Xeon).", "melt and quench of the film with PET-MAD, 16 runs (123 atoms): 749 to 2,502 s each on 4 vCPUs (AMD EPYC, Intel Xeon).", "relaxation of the sheet on the film with PET-MAD and D3, 16 runs (159 atoms): 162 to 1,075 s each on 4 vCPUs (AMD EPYC, Intel Xeon).", "r²SCAN+rVV10 relaxation of the stack in our DFT code, 16 runs (159 atoms): 79 to 148 s each on 16 vCPUs (AMD EPYC, Intel Xeon)."]}